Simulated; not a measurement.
{"step": "Ta((CH3)3CN)* → Ta* + (CH3)3CN*", "face": "Al₃Ta(110)", "about": "Part of a network of reactions for the thermal atomic layer deposition of Al3Ta on itself. The slab was cut from the crystal at rev-vdW-DF2's lattice (a = 3.846, c = 8.550 Å), and is 8.1 Å thick, with its lowest 57% of atoms held and Al outermost. In rev-vdW-DF2 it had the lowest surface energy of 23 endings of 9 low-index faces that aren't polar, each in its smallest cell, at chemical potentials midway between those of the film's equilibria with its two neighbouring solids. In rev-vdW-DF2's tests of this slab with Cl, CO and an adatom, a finer k-mesh than the energies' moved an energy of adsorption by up to 0.01 eV (0.7%), a wider cell (where the site was the same) by 0.01 eV (0.6%), and more held layers by 0.04 eV (2.3%), where the percentages are of those energies' mean size.", "method": "Plane-wave PAW DFT in our DFT code. rev-vdW-DF2 made the structures and vibrations, from starts that learned potentials proposed, and r²SCAN+rVV10, optB88-vdW and RPBE are single points on those structures. optB88-vdW is close kin to rev-vdW-DF2, so their agreement shows little, and RPBE has no dispersion, so it binds large fragments too weakly. A star marks what is adsorbed. Each fragment is alone in its cell on a clean face, where a film that grows is crowded and rough. Energies are electronic, with no zero-point energy unless they say so. The slab is Al66Ta18, with its lowest 48 atoms held, in a cell of 1.40 nm² by 25 Å, with a dipole correction. Its k-mesh is 2×2 shifted for structures and 3×3 for energies, which are extrapolated from a Gaussian smearing of 0.2 eV. Each energy had a search for lower electronic states. rev-vdW-DF2's also tested for a magnet, and the other methods have spin only where it found one. Wavenumbers are with the slab held still, so by the reduced mass the stretch of a bond to one of its atoms is too low, by up to about half where that atom is much the lighter. Reactants and products are each at their lowest found, and apart, from runs that aren't among those timed here. Atoms count as bonded within 1.22 times the sum of their covalent radii plus 0.1 Å, and hollows of different stacking aren't told apart.", "search": "The learned potential PET-MAD began 18 scans and 40 guesses with the bonds half made, and refined the lowest, which it also tried at 24 other places. Another learned potential climbed from 32 copies of the lowest tops. DFT tried 3 of the lowest paths, and a lower one may exist. Moves between sites and conformers are taken to be faster than the step. One calculator jumped between all these structures, which is the likely cause of any warning on its trajectory's energy.", "known_errors": ["Against 15 barriers of small molecules on Ru, Rh, Ir and NiAl, derived from measurements (three are those of functionals that match molecular beams, one of them RPBE), the mean absolute error was 0.41 eV (46% of the mean size) in rev-vdW-DF2, 0.50 (55%) in r²SCAN+rVV10, 0.35 (39%) in optB88-vdW and 0.16 (18%) in RPBE. On average rev-vdW-DF2 put the 7 from the gas 0.56 eV (77%) too low, the 5 splittings on the surface 0.29 eV (31%) too low and the 3 recombinations 0.28 eV (22%) too high. In rev-vdW-DF2, 29 differences between them of over 0.2 eV (0.87 on average) were 58% off, and 86% had the right sign. So rev-vdW-DF2 missed our pass mark (0.2 eV and 25%, with differences under 50% off and 85% right in sign). RPBE met it. Trends between faces are barely tested. No measured case had a halogen, a precursor or a large ligand, or was on Mo or a silicide.", "In all 26 whole reactions that were checked against tabulated enthalpies (of metal halides, carbonyls and RuO₄), all four methods put the way from the gaseous precursor to the film too far uphill, by a mean 1.6 to 1.9 eV a molecule (47% to 57% of the mean size). Their spread doesn't show this error, and how it's shared among the steps is unknown.", "A random 162 steps were searched again on PET-MAD alone, about three times as hard and from another seed. In rev-vdW-DF2 its top was over 0.1 eV lower (about 14% of a typical barrier) in 24, and that much higher in 11. Only 10 of the lower ones were converged saddles that lead to the products, and those were at most 0.5 eV lower.", "As a test of the program alone, VASP made r²SCAN+rVV10 single points on the same structures for 1099 steps of smaller fragments without spin. Its barriers differed from our DFT code's by a mean 0.004 eV (0.6% of their mean size), and by at most 0.03."], "outcome": "The top is a saddle that was converged on DFT's forces, with a negative curvature along its mode. DFT relaxations from its two sides gave the structures before and after it. Those could stop at 0.05 eV/Å, so either may be a shelf and no true minimum.", "reaction_energy_eV": {"rev-vdW-DF2": 0.73, "r²SCAN+rVV10": 0.84, "optB88-vdW": 0.69, "RPBE": 1.04, "range": "0.35 eV, 42% of their mean size (0.15 eV without RPBE)", "signs": "agree"}, "in_rev-vdW-DF2": {"apart": {"Ta((CH3)3CN)*": "Ta to 5 Al and 1 Ta; N to 1 Al", "Ta*": "Ta to 6 Al and 1 Ta", "(CH3)3CN*": "N to 2 Al and 1 Ta"}, "along_the_path": {"before": {"eV_against_the_top_on_the_structures_mesh": -0.07, "parting_Ta1–C2_Å": 2.54, "bonded": "Ta to 5 Al and 1 Ta; N to 2 Al and 1 Ta"}, "top": {"eV_against_the_top_on_the_structures_mesh": 0.0, "parting_Ta1–C2_Å": 2.66, "bonded": "Ta to 5 Al and 1 Ta; N to 2 Al and 1 Ta"}, "after": {"eV_against_the_top_on_the_structures_mesh": -0.86, "parting_Ta1–C2_Å": 4.55, "bonded": "Ta to 6 Al and 1 Ta; N to 2 Al and 1 Ta"}}, "at_the_top": {"bonds_to_the_slab_Å": {"Ta1–Al(s)": [2.5, 2.63, 2.66, 2.85, 2.88], "Ta1–Ta(s)": [3.1], "N15–Al(s)": [1.87, 1.9], "N15–Ta(s)": [2.43]}, "own_bonds_Å": {"Ta1–C2": 2.66, "Ta1–H4": 2.25, "C2–C6": 1.54, "C6–C7": 1.54, "C6–C11": 1.53, "C6–N15": 1.5}, "bader_charge_e": -2.59, "bader_charges_e": {"Ta1": -0.99, "C2": -0.09, "C6": 0.36, "C7": 0.01, "C11": 0.01, "N15": -1.79}, "work_function_eV": {"clean": 4.01, "with_it": 3.5}, "d_band_centre_of_the_bonded_atoms_when_clean_eV": 0.47, "moment_of_the_cell_μB": 0.79, "largest_move_of_a_slab_atom_Å": 0.34, "wavenumbers_cm-1": "51 78 110 124 129 136 167 233 244 264 302 335 393 434 478 513 640 750 865 889 903 944 976 1017 1136 1180 1205 1268 1340 1363 1388 1415 1422 1432 1440 1468 2643 2717 2915 2919 2977 2983 2992 2997 3003", "structure_Å": "Ta1 0.00 0.00 1.06; C2 -1.92 -0.56 2.82; H3 -1.05 -1.24 2.65; H4 -1.82 0.44 2.31; H5 -1.94 -0.35 3.90; C6 -3.22 -1.23 2.33; C7 -3.32 -2.60 3.04; H8 -3.31 -2.48 4.13; H9 -4.26 -3.10 2.76; H10 -2.49 -3.26 2.74; C11 -4.40 -0.35 2.75; H12 -4.45 -0.26 3.84; H13 -5.35 -0.78 2.39; H14 -4.30 0.66 2.32; N15 -3.19 -1.49 0.86; Ta(s) 2.17 -0.03 -1.15; Al(s) -0.52 -0.06 -1.38; Al(s) 0.95 2.26 0.11; Al(s) -1.61 -2.17 0.06; Al(s) -1.70 2.06 0.08; Al(s) 0.97 -2.30 0.16; Ta(s) -3.21 -0.07 -1.12; Al(s) -4.67 -2.27 0.03"}}, "doubts": ["Some of these results are doubtful; see the notes after them."], "notes_on_the_results": {"doubts": ["On a rigid slab the saddle has no imaginary mode, so its lowest one is left out of the rates."]}, "run_times": ["a search for a fragment's poses with the learned potential PET-MAD (99 atoms): 935 s on 16 vCPUs (AMD EPYC).", "a search for a step's saddles with the learned potential PET-MAD (99 atoms): 1,324 s on 16 vCPUs (Intel Xeon).", "rev-vdW-DF2 search for a saddle and its ends in our DFT code, with the learned potential PET-MAD choosing the steps, 2 runs (99 atoms): 1,013 to 3,334 s each on 16 vCPUs (AMD EPYC, Intel Xeon).", "rev-vdW-DF2 relaxation of a slab in our DFT code (84 atoms): 35 s on 16 vCPUs (AMD EPYC).", "rev-vdW-DF2 single point on a slab in our DFT code, with a search for lower electronic states, 3 runs (84 to 99 atoms): 18 to 395 s each on 16 vCPUs (AMD EPYC, Intel Xeon).", "r²SCAN+rVV10 single point on a slab in our DFT code, with a search for lower electronic states, 2 runs (84 to 99 atoms): 126 to 395 s each on 16 vCPUs (AMD EPYC).", "optB88-vdW single point on a slab in our DFT code, with a search for lower electronic states, 2 runs (84 to 99 atoms): 29 to 795 s each on 16 vCPUs (AMD EPYC, Intel Xeon).", "RPBE single point on a slab in our DFT code, with a search for lower electronic states, 2 runs (84 to 99 atoms): 28 to 149 s each on 16 vCPUs (AMD EPYC).", "searches for saddles and their ends with a learned potential, and not DFT (99 atoms): 18 s on one shared H100.", "rev-vdW-DF2 force constants of an adsorbate by finite differences in our DFT code, 3 runs (99 atoms): 2,115 to 2,299 s each on 16 vCPUs (Intel Xeon)."]}